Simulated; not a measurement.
{"material": "PdGa₅ on ZnO(10-10)", "family": "contacts to zinc oxide and gallium oxide", "design": {"semiconductor": "ZnO", "face": "(10-10)", "contact": "PdGa5"}, "name": "PdGa₅ on ZnO(10-10)", "semiconductor": "ZnO", "semiconductor_face": "(10-10)", "contact": "PdGa5", "contact_structure": "relaxed from COD 1522867", "contact_space_group": "I4/mcm", "spin": "none, so any magnetic order is left out", "terminating_element": null, "segregated_element": null, "method": "Periodic cells of alternating semiconductor and contact, each with two interfaces and its own orientation of the contact, which takes the strain. The learned potential PET-MAD chose each cell's endings and arrangement. Our DFT code then relaxed all but the semiconductor's middle in r²SCAN (PAW, 480 eV). A barrier joins r²SCAN's Fermi level to the bulk's HSE06 band edges through the electrostatic potential in that middle, with spin–orbit coupling in the valence edge. It and the interface energy are means of the cell's two interfaces. The interface energy is against the bulk semiconductor and the strained contact, whose strain energy is the learned potential's, at the chemical potentials given, which are in the middle of any range that is left free, and against the pure element for any added atoms. That with no reservoir has each cell at the potentials that favour it least, of those that the two crystals allow. A relaxation has settled once its forces are under 0.12 eV/Å and the next step promises under 0.03 eV, or once they are under 0.35 eV/Å and two steps have gained under 0.03 eV.", "check_against_measurements": {"summary": "This method failed its comparison with measurements on such contacts. Against published electron barriers of 28 contacts on ZnO and β-Ga₂O₃, it was 0.57 eV off (root mean square), and 0.28 eV too low on average. The difference between two contacts was 0.75 eV off, which is worse than the 0.25 eV of predicting none, as it makes barriers vary with the metal far more than measured ones do. Compounds and interface energies are unchecked. That comparison came before the search was made to favour stoichiometric faces, and a rerun of most of its cases was still worse than predicting none. The calculated gaps of ZnO and β-Ga₂O₃ are only 2.50 and 4.19 eV, against a measured 3.35 (as quoted in Allen's thesis, University of Canterbury, 2008) and 4.88 (as quoted by Mock et al., Physical Review B 96, 245205, 2017), so hole barriers are probably too low. So these values are this method's, and aren't known to be a real contact's.", "properties": {}}, "notes": ["every interface is clean and at 0 K; the search lets the outer 3 to 4 Å of each crystal mix, which for a reactive metal can take up most or all of the contact, as that may be only 11 Å thick", "the search is short and can miss the lowest arrangement, and the barriers have no image lowering or band bending", "the k-mesh is shifted to leave out the zone's centre, so states at a band's very edge aren't sampled; a negative barrier means that the Fermi level lies in the band, and its size is rough", "VASP supplied the band edges' small steps from the k-mesh to the true extrema, and the spin–orbit shift", "in choosing the cells, any more or less O than a stoichiometric face has was priced at whichever end of the semiconductor's range of chemical potentials favours it least"], "caution": "Some of these results are doubtful; see the notes after them.", "electron_barrier_eV": 0.0, "hole_barrier_eV": 2.5, "hse06_band_gap_eV": 2.5, "interface_energy_J_per_m2": 0.41, "interface_energy_with_no_reservoir_J_per_m2": 0.75, "values_are": "means over the cells", "cells_without_a_result": 0, "barrier_standard_error_eV": 0.19, "barrier_standard_error_is": "from the 0.27 eV by which such a contact's cells usually scatter", "chemical_potentials_against_the_elements_eV": {"Zn": -1.64, "O": -1.64, "Pd": -0.66, "Ga": -0.13}, "cells": [{"contact_face": "(103)", "contact_strains_percent": [0.6, -3.7], "area_angstrom2": 67.7, "formula": "Ga42O64Pd13Zn64", "electron_barrier_eV": 0.06, "hole_barrier_eV": 2.44, "interface_energy_J_per_m2": 0.44, "k_mesh": [4, 4, 1], "largest_force_eV_per_angstrom": 0.113, "relaxation_settled": true, "thickest_mixed_layer_angstrom": 0.0, "contact_atoms": 55, "contact_atoms_over_3.6_angstrom_from_the_semiconductors": 37, "structure_from_the_learned_potential": {"lattice_angstrom": [[-6.478, 0.0, 0.0], [-3.239, -10.451, 0.0], [-0.047, 3.112, 36.315]], "species": ["Ga", "Ga", "Pd", "Ga", "Ga", "Pd", "Ga", "Pd", "Pd", "Ga", "Ga", "Ga", "Pd", "Ga", "Ga", "Ga", "Ga", "Zn", "Zn", "Zn", "Zn", "O", "O", "O", "O", "O", "O", "O", "Zn", "Zn", "O", "Zn", "Zn", "Zn", "Zn", "O", "O", "Zn", "O", "O", "Zn", "O", "O", "O", "O", "Zn", "Zn", "Zn", "Zn", "Zn", "O", "Zn", "O", "Zn", "O", "Zn", "O", "Zn", "O", "Zn", "O", "Zn", "O", "Zn", "O", "Zn", "O", "Zn", "O", "Zn", "O", "Zn", "O", "Zn", "O", "Zn", "O", "Zn", "O", "Zn", "O", "Zn", "O", "Zn", "O", "Zn", "O", "Zn", "O", "Zn", "O", "Zn", "O", "Zn", "O", "Zn", "O", "Zn", "O", "Zn", "O", "Zn", "O", "Zn", "O", "Zn", "O", "Zn", "O", "Zn", "O", "Zn", "O", "Zn", "Zn", "Zn", "Zn", "O", "O", "O", "O", "Zn", "O", "O", "Zn", "O", "O", "Zn", "Zn", "Zn", "O", "Zn", "Zn", "Zn", "O", "O", "O", "O", "Zn", "O", "O", "O", "Zn", "Zn", "Zn", "Ga", "Ga", "Ga", "Ga", "Pd", "Ga", "Pd", "Ga", "Ga", "Pd", "Pd", "Ga", "Ga", "Ga", "Pd", "Ga", "Ga", "Ga", "Ga", "Ga", "Ga", "Pd", "Ga", "Ga", "Ga", "Ga", "Ga", "Pd", "Ga", "Ga", "Ga", "Ga", "Ga", "Pd", "Ga", "Ga", "Ga", "Ga"], "cartesian_positions_angstrom": [[-4.632, -1.832, -15.388], [-7.629, -7.415, -15.103], [-6.988, -9.917, -15.145], [-1.562, -0.55, -14.797], [-7.11, -3.968, -14.726], [-4.489, -4.274, -14.377], [-5.819, -6.395, -13.638], [-3.357, -7.318, -13.629], [-6.372, -1.799, -13.575], [-8.962, -9.789, -13.267], [-2.531, -4.984, -12.899], [-6.473, -10.274, -12.57], [-6.601, -4.336, -12.322], [-7.787, -7.575, -12.115], [-1.873, -2.336, -12.078], [-4.557, -2.689, -12.064], [-4.961, -8.197, -11.932], [-4.858, 0.009, -10.412], [-4.94, -5.217, -10.412], [-4.91, -10.398, -10.339], [-8.061, -5.175, -10.316], [-4.857, -7.246, -10.242], [-8.06, -7.21, -10.244], [-4.827, -2.005, -10.253], [-1.626, -1.937, -10.194], [-3.238, -9.853, -9.431], [-3.272, -4.651, -9.42], [-6.528, -9.837, -9.319], [-3.21, -7.865, -9.322], [-6.461, -2.647, -9.331], [-6.478, -4.622, -9.264], [-6.473, -7.87, -9.242], [-3.236, -2.666, -9.265], [-6.478, -0.017, -7.501], [-3.25, -5.242, -7.493], [-3.232, -7.227, -7.488], [-6.472, -1.993, -7.484], [-3.25, -0.025, -7.443], [-6.474, -7.22, -7.426], [-3.239, -2.004, -7.449], [-6.481, -5.244, -7.397], [-4.851, -9.837, -6.564], [-8.116, -9.833, -6.552], [-1.645, -4.604, -6.546], [-4.844, -4.605, -6.539], [-1.606, -2.622, -6.521], [-4.84, -7.858, -6.517], [-4.867, -2.625, -6.516], [-8.106, -7.856, -6.51], [-1.624, -5.219, -4.656], [-8.098, -7.199, -4.671], [-4.855, -5.223, -4.652], [-4.856, -7.203, -4.676], [-8.1, -10.446, -4.659], [-4.859, -1.974, -4.673], [-4.856, -10.444, -4.664], [-1.618, -1.974, -4.675], [-3.239, -7.831, -3.74], [-3.239, -9.811, -3.74], [-6.478, -7.831, -3.74], [-6.478, -9.811, -3.74], [-6.478, -2.605, -3.74], [-6.478, -4.585, -3.74], [-3.239, -2.605, -3.74], [-3.239, -4.585, -3.74], [-6.478, -5.218, -1.87], [-6.478, -7.198, -1.87], [-3.239, -5.218, -1.87], [-3.239, -7.198, -1.87], [-6.478, -10.444, -1.87], [-3.239, -1.973, -1.87], [-3.239, -10.444, -1.87], [-6.478, -1.973, -1.87], [-8.097, -7.831, -0.935], [-8.097, -9.811, -0.935], [-4.858, -7.831, -0.935], [-4.858, -9.811, -0.935], [-4.858, -2.605, -0.935], [-4.858, -4.585, -0.935], [-1.619, -2.605, -0.935], [-1.619, -4.585, -0.935], [-4.858, -5.218, 0.935], [-4.858, -7.198, 0.935], [-1.619, -5.218, 0.935], [-8.097, -7.198, 0.935], [-4.858, -10.444, 0.935], [-1.619, -1.973, 0.935], [-8.097, -10.444, 0.935], [-4.858, -1.973, 0.935], [-6.478, -7.831, 1.87], [-6.478, -9.811, 1.87], [-3.239, -7.831, 1.87], [-3.239, -9.811, 1.87], [-3.239, -2.605, 1.87], [-3.239, -4.585, 1.87], [-6.478, -2.605, 1.87], [-6.478, -4.585, 1.87], [-3.239, -5.218, 3.74], [-3.239, -7.198, 3.74], [-6.478, -5.218, 3.74], [-6.478, -7.198, 3.74], [-3.239, -10.444, 3.74], [-6.478, -1.973, 3.74], [-6.478, -10.444, 3.74], [-3.239, -1.973, 3.74], [-4.859, -7.82, 4.67], [-4.861, -9.8, 4.655], [-8.096, -7.83, 4.669], [-8.095, -9.812, 4.67], [-1.621, -2.617, 4.637], [-1.619, -4.596, 4.683], [-4.855, -2.607, 4.656], [-4.858, -4.589, 4.688], [-1.641, -0.003, 6.492], [-4.854, -0.003, 6.518], [-8.097, -5.244, 6.53], [-4.853, -5.228, 6.541], [-1.628, -1.983, 6.509], [-4.845, -1.99, 6.546], [-4.863, -7.205, 6.563], [-8.088, -7.219, 6.565], [-6.491, -2.651, 7.387], [-3.257, -9.802, 7.403], [-6.476, -9.821, 7.471], [-3.239, -7.824, 7.48], [-3.226, -4.609, 7.497], [-6.484, -4.626, 7.495], [-3.217, -2.628, 7.451], [-6.472, -7.837, 7.503], [-0.07, -0.014, 9.204], [-6.534, -1.986, 9.243], [-3.239, -0.013, 9.308], [-3.234, -5.248, 9.34], [-6.462, -5.258, 9.344], [-3.249, -7.225, 9.383], [-3.162, -1.994, 9.342], [-6.452, -7.234, 9.416], [-8.152, -9.809, 10.12], [-4.866, -2.456, 10.137], [-4.852, -4.502, 10.19], [-4.867, -9.886, 10.299], [-1.598, -4.612, 10.361], [-1.541, -2.573, 10.427], [-8.089, -7.77, 10.39], [-4.842, -7.857, 10.437], [-8.585, -9.956, 11.977], [-1.468, -0.355, 12.052], [-1.772, -5.148, 12.191], [-4.826, -4.267, 12.108], [-5.796, -1.922, 12.486], [-3.907, -6.612, 12.592], [-8.194, -7.723, 13.03], [-5.753, -8.154, 13.039], [-3.151, -2.307, 12.765], [-6.24, -5.577, 13.709], [-3.535, 0.069, 13.659], [-7.265, -3.254, 14.153], [-5.905, -0.878, 14.727], [-8.214, -6.233, 15.081], [-3.996, -7.325, 15.123], [-4.62, -9.795, 15.041], [-4.627, -4.799, 15.434], [-8.105, -8.873, 15.494], [-3.471, -0.773, 15.988], [-2.702, -3.272, 15.966], [-6.183, -7.278, 16.526], [-7.01, -4.628, 16.623], [-5.875, -2.3, 16.838], [-2.88, -5.867, 17.386], [-3.742, -8.428, 17.391], [-1.342, -0.58, 17.63], [-4.724, -4.344, 18.253], [-3.614, -1.925, 18.22], [-7.964, -9.841, 18.094], [-1.337, -3.15, 18.721], [-6.958, -5.755, 18.887], [-6.095, -8.299, 19.043], [-5.837, -1.512, 19.49], [-3.786, -9.471, 19.667], [-2.867, -6.954, 19.832], [-2.768, -0.408, 20.165], [-3.504, -3.049, 20.472], [-4.846, -5.345, 20.779]]}, "structure_relaxed_in_r2scan": {"lattice_angstrom": [[-6.478, 0.0, 0.0], [-3.239, -10.451, 0.0], [-0.024, 3.068, 36.333]], "species": ["Ga", "Ga", "Pd", "Ga", "Ga", "Pd", "Ga", "Pd", "Pd", "Ga", "Ga", "Ga", "Pd", "Ga", "Ga", "Ga", "Ga", "Zn", "Zn", "Zn", "Zn", "O", "O", "O", "O", "O", "O", "O", "Zn", "Zn", "O", "Zn", "Zn", "Zn", "Zn", "O", "O", "Zn", "O", "O", "Zn", "O", "O", "O", "O", "Zn", "Zn", "Zn", "Zn", "Zn", "O", "Zn", "O", "Zn", "O", "Zn", "O", "Zn", "O", "Zn", "O", "Zn", "O", "Zn", "O", "Zn", "O", "Zn", "O", "Zn", "O", "Zn", "O", "Zn", "O", "Zn", "O", "Zn", "O", "Zn", "O", "Zn", "O", "Zn", "O", "Zn", "O", "Zn", "O", "Zn", "O", "Zn", "O", "Zn", "O", "Zn", "O", "Zn", "O", "Zn", "O", "Zn", "O", "Zn", "O", "Zn", "O", "Zn", "O", "Zn", "O", "Zn", "O", "Zn", "Zn", "Zn", "Zn", "O", "O", "O", "O", "Zn", "O", "O", "Zn", "O", "O", "Zn", "Zn", "Zn", "O", "Zn", "Zn", "Zn", "O", "O", "O", "O", "Zn", "O", "O", "O", "Zn", "Zn", "Zn", "Ga", "Ga", "Ga", "Ga", "Pd", "Ga", "Pd", "Ga", "Ga", "Pd", "Pd", "Ga", "Ga", "Ga", "Pd", "Ga", "Ga", "Ga", "Ga", "Ga", "Ga", "Pd", "Ga", "Ga", "Ga", "Ga", "Ga", "Pd", "Ga", "Ga", "Ga", "Ga", "Ga", "Pd", "Ga", "Ga", "Ga", "Ga"], "cartesian_positions_angstrom": [[-4.652, -1.796, -15.388], [-7.603, -7.373, -15.088], [-6.997, -9.908, -15.149], [-1.522, -0.483, -14.783], [-7.133, -3.937, -14.742], [-4.49, -4.172, -14.354], [-5.744, -6.344, -13.614], [-3.326, -7.377, -13.652], [-6.383, -1.808, -13.562], [-8.966, -9.833, -13.193], [-2.497, -5.004, -12.961], [-6.477, -10.268, -12.599], [-6.6, -4.324, -12.332], [-7.749, -7.552, -12.131], [-1.89, -2.344, -12.076], [-4.559, -2.784, -12.025], [-4.986, -8.178, -11.944], [-4.852, 0.015, -10.46], [-4.978, -5.192, -10.431], [-4.908, -10.365, -10.352], [-8.054, -5.145, -10.346], [-4.862, -7.233, -10.245], [-8.055, -7.193, -10.248], [-4.826, -1.99, -10.24], [-1.638, -1.905, -10.187], [-3.225, -9.839, -9.436], [-3.278, -4.646, -9.421], [-6.532, -9.821, -9.32], [-3.206, -7.848, -9.355], [-6.47, -2.645, -9.362], [-6.502, -4.61, -9.227], [-6.479, -7.85, -9.247], [-3.238, -2.66, -9.269], [-6.473, -0.013, -7.539], [-3.251, -5.237, -7.525], [-3.231, -7.226, -7.488], [-6.474, -1.986, -7.483], [-3.252, -0.021, -7.472], [-6.475, -7.222, -7.408], [-3.24, -1.999, -7.435], [-6.483, -5.242, -7.401], [-4.847, -9.838, -6.564], [-8.117, -9.834, -6.548], [-1.655, -4.602, -6.531], [-4.839, -4.604, -6.526], [-1.603, -2.622, -6.534], [-4.836, -7.86, -6.529], [-4.873, -2.626, -6.53], [-8.111, -7.857, -6.521], [-1.625, -5.221, -4.669], [-8.099, -7.202, -4.662], [-4.853, -5.226, -4.665], [-4.855, -7.207, -4.667], [-8.1, -10.449, -4.676], [-4.86, -1.976, -4.664], [-4.855, -10.446, -4.684], [-1.618, -1.974, -4.666], [-3.239, -7.831, -3.74], [-3.239, -9.811, -3.74], [-6.478, -7.831, -3.74], [-6.478, -9.811, -3.74], [-6.478, -2.605, -3.74], [-6.478, -4.585, -3.74], [-3.239, -2.605, -3.74], [-3.239, -4.585, -3.74], [-6.478, -5.218, -1.87], [-6.478, -7.198, -1.87], [-3.239, -5.218, -1.87], [-3.239, -7.198, -1.87], [-6.478, -10.444, -1.87], [-3.239, -1.973, -1.87], [-3.239, -10.444, -1.87], [-6.478, -1.973, -1.87], [-8.097, -7.831, -0.935], [-8.097, -9.811, -0.935], [-4.858, -7.831, -0.935], [-4.858, -9.811, -0.935], [-4.858, -2.605, -0.935], [-4.858, -4.585, -0.935], [-1.619, -2.605, -0.935], [-1.619, -4.585, -0.935], [-4.858, -5.218, 0.935], [-4.858, -7.198, 0.935], [-1.619, -5.218, 0.935], [-8.097, -7.198, 0.935], [-4.858, -10.444, 0.935], [-1.619, -1.973, 0.935], [-8.097, -10.444, 0.935], [-4.858, -1.973, 0.935], [-6.478, -7.831, 1.87], [-6.478, -9.811, 1.87], [-3.239, -7.831, 1.87], [-3.239, -9.811, 1.87], [-3.239, -2.605, 1.87], [-3.239, -4.585, 1.87], [-6.478, -2.605, 1.87], [-6.478, -4.585, 1.87], [-3.239, -5.218, 3.74], [-3.239, -7.198, 3.74], [-6.478, -5.218, 3.74], [-6.478, -7.198, 3.74], [-3.239, -10.444, 3.74], [-6.478, -1.973, 3.74], [-6.478, -10.444, 3.74], [-3.239, -1.973, 3.74], [-4.859, -7.824, 4.683], [-4.861, -9.802, 4.645], [-8.096, -7.832, 4.683], [-8.096, -9.813, 4.661], [-1.621, -2.62, 4.649], [-1.619, -4.597, 4.673], [-4.856, -2.608, 4.67], [-4.858, -4.59, 4.676], [-1.647, -0.002, 6.5], [-4.86, -0.0, 6.528], [-8.095, -5.244, 6.539], [-4.857, -5.228, 6.548], [-1.631, -1.98, 6.5], [-4.855, -1.986, 6.538], [-4.872, -7.204, 6.554], [-8.097, -7.218, 6.559], [-6.499, -2.647, 7.414], [-3.264, -9.797, 7.391], [-6.481, -9.81, 7.453], [-3.25, -7.823, 7.502], [-3.229, -4.602, 7.474], [-6.484, -4.622, 7.488], [-3.222, -2.62, 7.465], [-6.479, -7.83, 7.526], [-0.086, -0.006, 9.216], [-6.551, -1.977, 9.248], [-3.254, 0.005, 9.319], [-3.243, -5.228, 9.34], [-6.462, -5.239, 9.37], [-3.279, -7.206, 9.373], [-3.188, -1.974, 9.319], [-6.478, -7.217, 9.412], [-8.17, -9.786, 10.099], [-4.878, -2.433, 10.156], [-4.853, -4.47, 10.185], [-4.884, -9.858, 10.276], [-1.61, -4.589, 10.326], [-1.575, -2.545, 10.449], [-8.121, -7.756, 10.392], [-4.874, -7.835, 10.466], [-8.574, -9.959, 11.982], [-1.446, -0.351, 12.043], [-1.78, -5.17, 12.165], [-4.739, -4.276, 12.131], [-5.724, -1.928, 12.506], [-3.919, -6.65, 12.584], [-8.182, -7.71, 12.987], [-5.758, -8.166, 13.051], [-3.091, -2.304, 12.752], [-6.228, -5.572, 13.674], [-3.545, 0.067, 13.675], [-7.302, -3.268, 14.058], [-5.893, -0.952, 14.764], [-8.194, -6.238, 15.052], [-3.986, -7.337, 15.105], [-4.608, -9.817, 15.039], [-4.656, -4.797, 15.442], [-8.13, -8.893, 15.45], [-3.453, -0.78, 16.006], [-2.681, -3.329, 15.996], [-6.166, -7.304, 16.524], [-6.995, -4.653, 16.631], [-5.881, -2.338, 16.888], [-2.864, -5.839, 17.389], [-3.7, -8.36, 17.416], [-1.313, -0.558, 17.63], [-4.69, -4.332, 18.275], [-3.566, -1.938, 18.222], [-7.954, -9.846, 18.131], [-1.296, -3.139, 18.814], [-6.945, -5.726, 18.918], [-6.091, -8.29, 19.076], [-5.791, -1.512, 19.523], [-3.776, -9.459, 19.662], [-2.848, -6.947, 19.842], [-2.766, -0.384, 20.195], [-3.47, -3.013, 20.53], [-4.822, -5.342, 20.776]]}}, {"contact_face": "(100)", "contact_strains_percent": [5.5, 0.6], "area_angstrom2": 67.7, "formula": "Ga40O64Pd12Zn64", "electron_barrier_eV": -0.06, "hole_barrier_eV": 2.55, "interface_energy_J_per_m2": 0.39, "rough_electron_barriers_at_the_semiconductors_upper_and_lower_faces_from_the_field_in_its_middle_eV": [0.05, -0.16], "k_mesh": [4, 4, 1], "largest_force_eV_per_angstrom": 0.072, "relaxation_settled": true, "thickest_mixed_layer_angstrom": 0.0, "contact_atoms": 52, "contact_atoms_over_3.6_angstrom_from_the_semiconductors": 34, "structure_from_the_learned_potential": {"lattice_angstrom": [[6.478, 0.0, 0.0], [0.0, 10.451, 0.0], [-3.771, 5.167, 35.556]], "species": ["Ga", "Ga", "Ga", "Ga", "Ga", "Pd", "Pd", "Ga", "Ga", "Pd", "Ga", "Pd", "Ga", "Ga", "Ga", "Ga", "Zn", "Zn", "Zn", "O", "O", "O", "Zn", "O", "O", "O", "O", "Zn", "Zn", "Zn", "Zn", "O", "Zn", "Zn", "O", "O", "Zn", "O", "O", "Zn", "O", "O", "O", "O", "Zn", "Zn", "Zn", "Zn", "Zn", "O", "Zn", "O", "Zn", "O", "Zn", "O", "Zn", "O", "Zn", "O", "Zn", "O", "Zn", "O", "Zn", "O", "Zn", "O", "Zn", "O", "Zn", "O", "Zn", "O", "Zn", "O", "Zn", "O", "Zn", "O", "Zn", "O", "Zn", "O", "Zn", "O", "Zn", "O", "Zn", "O", "Zn", "O", "Zn", "O", "Zn", "O", "Zn", "O", "Zn", "O", "Zn", "O", "Zn", "O", "Zn", "O", "Zn", "O", "Zn", "O", "Zn", "O", "Zn", "Zn", "Zn", "Zn", "O", "O", "O", "O", "O", "Zn", "O", "Zn", "Zn", "O", "O", "Zn", "Zn", "O", "Zn", "O", "Zn", "O", "Zn", "O", "O", "O", "Zn", "O", "O", "Zn", "Zn", "Zn", "Ga", "Ga", "Ga", "Ga", "Pd", "Ga", "Pd", "Pd", "Pd", "Ga", "Ga", "Ga", "Ga", "Ga", "Ga", "Ga", "Ga", "Pd", "Ga", "Pd", "Ga", "Ga", "Ga", "Ga", "Ga", "Ga", "Ga", "Ga", "Ga", "Pd", "Ga", "Pd", "Ga", "Ga", "Ga", "Ga"], "cartesian_positions_angstrom": [[4.344, 2.931, -17.602], [1.573, 7.138, -15.374], [1.32, 4.338, -14.359], [5.219, 9.66, -14.173], [5.838, 2.505, -14.162], [3.541, 3.424, -13.59], [3.306, 8.042, -13.764], [2.814, 0.273, -13.259], [5.488, 4.817, -12.822], [0.771, 6.45, -13.036], [3.11, 5.814, -12.456], [0.287, 0.532, -12.564], [1.634, 2.591, -12.114], [5.166, 7.708, -12.11], [1.337, 8.664, -12.145], [4.701, 1.979, -11.86], [1.524, 5.307, -10.466], [4.785, 5.178, -10.3], [4.986, 10.415, -10.382], [1.586, 3.258, -10.309], [4.924, 8.411, -10.321], [4.842, 3.15, -10.272], [1.591, 0.12, -10.27], [1.638, 8.533, -10.227], [3.17, 5.827, -9.362], [3.283, 0.59, -9.399], [6.43, 5.802, -9.368], [3.258, 7.813, -9.365], [3.196, 2.578, -9.296], [6.47, 2.589, -9.279], [0.051, 7.786, -9.283], [6.483, 0.617, -9.226], [3.214, 5.216, -7.465], [3.253, 10.432, -7.487], [3.255, 8.448, -7.514], [3.226, 3.232, -7.479], [6.47, 5.219, -7.455], [6.476, 3.242, -7.458], [0.007, 8.437, -7.459], [6.48, 10.418, -7.381], [1.608, 5.853, -6.546], [4.838, 5.841, -6.556], [1.649, 0.616, -6.537], [4.844, 0.622, -6.527], [4.849, 2.602, -6.523], [1.647, 7.832, -6.529], [1.615, 2.595, -6.514], [4.852, 7.819, -6.527], [4.854, 0.0, -4.647], [4.858, 8.471, -4.684], [4.857, 5.23, -4.66], [4.858, 3.249, -4.678], [1.624, 0.002, -4.65], [1.622, 8.474, -4.684], [1.619, 5.232, -4.656], [1.619, 3.251, -4.676], [3.239, 7.846, -3.74], [3.239, 5.866, -3.74], [3.239, 2.62, -3.74], [3.239, 0.64, -3.74], [6.478, 7.846, -3.74], [6.478, 5.866, -3.74], [6.478, 2.62, -3.74], [6.478, 0.64, -3.74], [6.478, 0.008, -1.87], [6.478, 8.479, -1.87], [6.478, 5.233, -1.87], [6.478, 3.253, -1.87], [3.239, 0.008, -1.87], [3.239, 8.479, -1.87], [3.239, 5.233, -1.87], [3.239, 3.253, -1.87], [4.858, 7.846, -0.935], [4.858, 5.866, -0.935], [4.858, 2.62, -0.935], [4.858, 0.64, -0.935], [1.619, 7.846, -0.935], [1.619, 5.866, -0.935], [1.619, 2.62, -0.935], [1.619, 0.64, -0.935], [1.619, 0.008, 0.935], [1.619, 8.479, 0.935], [1.619, 5.233, 0.935], [1.619, 3.253, 0.935], [4.858, 0.008, 0.935], [4.858, 8.479, 0.935], [4.858, 5.233, 0.935], [4.858, 3.253, 0.935], [6.478, 7.846, 1.87], [6.478, 5.866, 1.87], [6.478, 2.62, 1.87], [6.478, 0.64, 1.87], [3.239, 7.846, 1.87], [3.239, 5.866, 1.87], [3.239, 2.62, 1.87], [3.239, 0.64, 1.87], [3.239, 0.008, 3.74], [3.239, 8.479, 3.74], [3.239, 5.233, 3.74], [3.239, 3.253, 3.74], [6.478, 0.008, 3.74], [6.478, 8.479, 3.74], [6.478, 5.233, 3.74], [6.478, 3.253, 3.74], [1.618, 7.857, 4.674], [1.618, 5.877, 4.654], [1.619, 2.61, 4.644], [1.62, 0.63, 4.688], [4.86, 7.854, 4.674], [4.858, 5.873, 4.659], [4.859, 2.612, 4.647], [4.858, 0.632, 4.69], [1.604, 5.221, 6.488], [4.859, 5.222, 6.5], [4.861, 10.443, 6.545], [1.624, 10.443, 6.544], [1.614, 3.24, 6.522], [4.86, 3.239, 6.528], [1.611, 8.465, 6.57], [4.872, 8.467, 6.568], [3.226, 5.888, 7.401], [3.235, 2.57, 7.403], [6.477, 5.874, 7.436], [6.478, 2.569, 7.421], [3.242, 7.871, 7.482], [0.004, 0.591, 7.509], [3.242, 0.597, 7.512], [0.003, 7.857, 7.523], [3.189, 5.216, 9.192], [3.224, 3.25, 9.26], [6.479, 5.209, 9.247], [0.005, 3.245, 9.276], [0.012, 10.398, 9.364], [3.254, 8.454, 9.391], [3.255, 10.441, 9.387], [0.009, 8.406, 9.465], [4.835, 5.761, 10.176], [4.886, 0.697, 10.252], [4.85, 2.739, 10.257], [1.621, 0.669, 10.277], [1.6, 5.802, 10.249], [1.629, 2.741, 10.284], [4.838, 7.806, 10.43], [1.683, 7.826, 10.433], [4.494, 4.985, 11.904], [5.112, 0.984, 12.179], [1.69, 5.206, 12.102], [1.456, 0.927, 12.199], [3.303, 2.876, 12.627], [5.363, 8.949, 12.894], [0.143, 3.099, 12.521], [3.488, 7.222, 12.705], [3.266, 10.399, 13.656], [1.416, 8.703, 12.867], [5.977, 6.338, 13.507], [5.196, 4.014, 14.467], [1.67, 3.582, 14.556], [2.025, 6.213, 14.699], [3.443, 8.33, 15.009], [3.777, 1.947, 15.04], [-0.219, 5.867, 16.324], [-0.082, 2.144, 15.723], [-1.286, 10.256, 15.767], [0.172, 8.13, 15.195], [3.66, 4.754, 16.396], [4.506, 7.591, 17.107], [1.321, 10.423, 15.36], [2.083, 1.941, 17.072], [0.454, 3.888, 17.704], [4.65, 10.136, 18.358], [2.243, 6.124, 17.906], [4.701, 2.288, 17.607], [1.934, 10.222, 18.371], [3.232, 8.14, 19.208], [3.425, 5.733, 20.339], [2.799, 3.729, 18.829], [0.008, 10.402, 20.172], [1.706, 1.838, 20.418], [5.433, 4.236, 19.691], [5.694, 7.136, 19.922]]}, "structure_relaxed_in_r2scan": {"lattice_angstrom": [[6.478, 0.0, 0.0], [0.0, 10.451, 0.0], [-3.588, 5.137, 35.56]], "species": ["Ga", "Ga", "Ga", "Ga", "Ga", "Pd", "Pd", "Ga", "Ga", "Pd", "Ga", "Pd", "Ga", "Ga", "Ga", "Ga", "Zn", "Zn", "Zn", "O", "O", "O", "Zn", "O", "O", "O", "O", "Zn", "Zn", "Zn", "Zn", "O", "Zn", "Zn", "O", "O", "Zn", "O", "O", "Zn", "O", "O", "O", "O", "Zn", "Zn", "Zn", "Zn", "Zn", "O", "Zn", "O", "Zn", "O", "Zn", "O", "Zn", "O", "Zn", "O", "Zn", "O", "Zn", "O", "Zn", "O", "Zn", "O", "Zn", "O", "Zn", "O", "Zn", "O", "Zn", "O", "Zn", "O", "Zn", "O", "Zn", "O", "Zn", "O", "Zn", "O", "Zn", "O", "Zn", "O", "Zn", "O", "Zn", "O", "Zn", "O", "Zn", "O", "Zn", "O", "Zn", "O", "Zn", "O", "Zn", "O", "Zn", "O", "Zn", "O", "Zn", "O", "Zn", "Zn", "Zn", "Zn", "O", "O", "O", "O", "O", "Zn", "O", "Zn", "Zn", "O", "O", "Zn", "Zn", "O", "Zn", "O", "Zn", "O", "Zn", "O", "O", "O", "Zn", "O", "O", "Zn", "Zn", "Zn", "Ga", "Ga", "Ga", "Ga", "Pd", "Ga", "Pd", "Pd", "Pd", "Ga", "Ga", "Ga", "Ga", "Ga", "Ga", "Ga", "Ga", "Pd", "Ga", "Pd", "Ga", "Ga", "Ga", "Ga", "Ga", "Ga", "Ga", "Ga", "Ga", "Pd", "Ga", "Pd", "Ga", "Ga", "Ga", "Ga"], "cartesian_positions_angstrom": [[5.218, 2.925, -18.242], [1.53, 6.996, -15.356], [1.298, 4.294, -14.208], [5.096, 9.8, -14.021], [5.828, 2.526, -14.187], [3.534, 3.374, -13.624], [3.261, 8.068, -13.799], [2.685, 0.286, -13.291], [5.398, 4.853, -12.916], [0.718, 6.454, -12.956], [3.085, 5.851, -12.443], [0.242, 0.559, -12.526], [1.643, 2.59, -12.1], [5.11, 7.699, -12.099], [1.295, 8.689, -12.158], [4.707, 2.048, -11.848], [1.527, 5.352, -10.47], [4.767, 5.227, -10.335], [4.988, 10.46, -10.403], [1.605, 3.296, -10.294], [4.896, 8.454, -10.314], [4.861, 3.216, -10.237], [1.607, 0.178, -10.304], [1.621, 8.583, -10.231], [3.17, 5.862, -9.338], [3.296, 0.625, -9.39], [6.416, 5.844, -9.382], [3.236, 7.845, -9.381], [3.213, 2.618, -9.303], [6.488, 2.618, -9.292], [0.038, 7.829, -9.311], [6.493, 0.649, -9.226], [3.215, 5.23, -7.478], [3.257, 10.45, -7.508], [3.249, 8.466, -7.505], [3.231, 3.244, -7.461], [6.468, 5.239, -7.491], [6.483, 3.262, -7.446], [0.002, 8.447, -7.458], [6.486, 10.429, -7.406], [1.603, 5.862, -6.542], [4.843, 5.85, -6.549], [1.653, 0.625, -6.532], [4.85, 0.632, -6.526], [4.859, 2.61, -6.532], [1.642, 7.84, -6.54], [1.617, 2.603, -6.519], [4.848, 7.828, -6.539], [4.854, 0.002, -4.661], [4.857, 8.472, -4.676], [4.858, 5.232, -4.673], [4.858, 3.252, -4.67], [1.624, 0.003, -4.662], [1.621, 8.474, -4.675], [1.618, 5.234, -4.67], [1.62, 3.254, -4.664], [3.239, 7.846, -3.74], [3.239, 5.866, -3.74], [3.239, 2.62, -3.74], [3.239, 0.64, -3.74], [6.478, 7.846, -3.74], [6.478, 5.866, -3.74], [6.478, 2.62, -3.74], [6.478, 0.64, -3.74], [6.478, 0.008, -1.87], [6.478, 8.479, -1.87], [6.478, 5.233, -1.87], [6.478, 3.253, -1.87], [3.239, 0.008, -1.87], [3.239, 8.479, -1.87], [3.239, 5.233, -1.87], [3.239, 3.253, -1.87], [4.858, 7.846, -0.935], [4.858, 5.866, -0.935], [4.858, 2.62, -0.935], [4.858, 0.64, -0.935], [1.619, 7.846, -0.935], [1.619, 5.866, -0.935], [1.619, 2.62, -0.935], [1.619, 0.64, -0.935], [1.619, 0.008, 0.935], [1.619, 8.479, 0.935], [1.619, 5.233, 0.935], [1.619, 3.253, 0.935], [4.858, 0.008, 0.935], [4.858, 8.479, 0.935], [4.858, 5.233, 0.935], [4.858, 3.253, 0.935], [6.478, 7.846, 1.87], [6.478, 5.866, 1.87], [6.478, 2.62, 1.87], [6.478, 0.64, 1.87], [3.239, 7.846, 1.87], [3.239, 5.866, 1.87], [3.239, 2.62, 1.87], [3.239, 0.64, 1.87], [3.239, 0.008, 3.74], [3.239, 8.479, 3.74], [3.239, 5.233, 3.74], [3.239, 3.253, 3.74], [6.478, 0.008, 3.74], [6.478, 8.479, 3.74], [6.478, 5.233, 3.74], [6.478, 3.253, 3.74], [1.618, 7.858, 4.689], [1.618, 5.878, 4.642], [1.619, 2.609, 4.652], [1.621, 0.63, 4.68], [4.859, 7.853, 4.684], [4.859, 5.873, 4.651], [4.859, 2.613, 4.658], [4.858, 0.634, 4.681], [1.607, 5.231, 6.495], [4.863, 5.231, 6.51], [4.858, 10.455, 6.556], [1.631, 10.451, 6.555], [1.616, 3.25, 6.509], [4.858, 3.249, 6.519], [1.612, 8.476, 6.566], [4.866, 8.48, 6.557], [3.23, 5.913, 7.38], [3.233, 2.58, 7.418], [6.48, 5.889, 7.423], [6.481, 2.587, 7.432], [3.245, 7.895, 7.51], [0.008, 0.61, 7.489], [3.244, 0.608, 7.519], [-0.005, 7.869, 7.532], [3.198, 5.258, 9.191], [3.217, 3.288, 9.243], [6.481, 5.241, 9.264], [0.006, 3.274, 9.261], [0.018, 10.432, 9.365], [3.254, 8.489, 9.401], [3.255, 10.48, 9.437], [-0.016, 8.441, 9.438], [4.832, 5.81, 10.154], [4.904, 0.749, 10.241], [4.841, 2.784, 10.257], [1.609, 0.733, 10.275], [1.612, 5.85, 10.226], [1.626, 2.8, 10.306], [4.829, 7.834, 10.478], [1.654, 7.857, 10.393], [4.52, 5.0, 11.895], [5.177, 0.985, 12.175], [1.78, 5.211, 12.079], [1.414, 0.97, 12.212], [3.306, 2.833, 12.544], [5.406, 8.887, 12.906], [0.023, 3.293, 12.471], [3.552, 7.214, 12.803], [3.344, 10.373, 13.586], [1.463, 8.679, 12.78], [6.029, 6.224, 13.545], [5.129, 4.042, 14.658], [1.612, 3.446, 14.484], [2.158, 6.012, 14.665], [3.063, 8.38, 15.111], [3.749, 1.938, 15.007], [-0.259, 5.872, 16.322], [-0.158, 2.058, 15.73], [-1.315, 10.141, 15.603], [0.283, 8.087, 15.154], [3.538, 5.152, 16.788], [4.65, 7.825, 17.007], [1.217, 10.523, 14.978], [2.042, 1.824, 17.025], [0.401, 3.776, 17.59], [4.958, 10.158, 18.368], [1.355, 5.995, 18.792], [4.539, 2.342, 17.559], [2.14, 10.289, 18.563], [3.502, 8.148, 19.228], [3.543, 5.71, 20.338], [2.717, 3.779, 18.845], [0.192, 10.462, 20.268], [1.875, 1.933, 20.594], [5.365, 4.064, 19.612], [5.793, 7.099, 19.891]]}}], "notes_on_the_results": {"notes": ["at electron barriers under 0.37 eV the Fermi level is inside r²SCAN's own conduction band, whose electrons may hold the barrier up", "the search could add or remove atoms at the chemical potentials given, as if from a reservoir, and the interface energy includes what that gained; had the two crystals been their only source, with pure elements left over, the same cells would give 0.75 J/m², or less if those elements reacted in turn", "in cell 2 the thin contact has sheared, changed its structure or lost its order, as most atoms in its middle have left its crystal's sites, and the interface energy includes what that gained"]}, "run_times": ["structure search with the learned potential PET-MAD, 2 runs (180 to 183 atoms): 881 to 985 s each on 16 vCPUs (AMD EPYC).", "r²SCAN relaxation in our DFT code, 2 runs (180 to 183 atoms): 137 to 307 s each on 16 vCPUs (AMD EPYC).", "r²SCAN single point in our DFT code (183 atoms): 2,139 s on 16 vCPUs (AMD EPYC).", "r²SCAN single point in our DFT code (180 atoms): 555 s on 16 vCPUs (Intel Xeon)."]}